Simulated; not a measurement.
{"formula": "Pd9InSn2", "space_group": "P4/mmm", "property": "orbital make-up of the electronic states", "method": {"name": "r²SCAN, with Löwdin's projections of the states", "program": "our DFT code", "known_error": "In our tests on 61 crystals, our DFT code and VASP agreed within 0.05 eV on a centre and 1 point on a share nine times in ten, but another choice of orbitals often changes a share by 10 to 60% of itself, and typically moves a centre by 0.1 eV, or by 0.3 for an early metal's d and 0.7 for a metal's p."}, "notes": ["Our DFT code projects the states on free atoms' orbitals, made orthogonal by Löwdin's method, and our own script averages over energy, so counts and shares are approximate.", "A shell's centre is the mean energy of the middle 80% of its filled states, over all its element's atoms, and its marks are the means around their 10% and 90% points. Its count includes its share of the bonds, so a formally empty shell has one too.", "Energies are from the Fermi level, and states are counted down to −12 eV, or −17 for In 5s, In 5p, Sn 5s and Sn 5p. A shell may have gaps between its marks, so its centre is a mean and needn't be a level. Weight in a distant band can pull a mark far out, and the centre too.", "Densities of states are of both spins, and are converged to about 5%, except beside narrow peaks and in dips. Those at the Fermi level are averaged over about 0.1 eV, so beside a steep edge they take in its tail.", "The rest of the states lies in shells that aren't named, such as most elements' outer s, or in no orbital, as between the atoms. Most metals' empty p shells aren't projected on, so their neighbours' counts and shares take in part of that weight.", "These states are calculated without spin–orbit coupling, which would split In 5p and Sn 5p."], "values": {"filled_shells": {"Pd 4d": {"electrons_per_atom": 9.4, "centre_eV": -2.56, "lower_mark_eV": -4.4, "upper_mark_eV": -0.8}, "In 5s": {"electrons_per_atom": 1.1, "centre_eV": -5.82, "lower_mark_eV": -7.5, "upper_mark_eV": -0.6}, "In 5p": {"electrons_per_atom": 1.9, "centre_eV": -3.57, "lower_mark_eV": -5.7, "upper_mark_eV": -1.2}, "Sn 5s": {"electrons_per_atom": 1.4, "centre_eV": -7.5, "lower_mark_eV": -9.4, "upper_mark_eV": -0.7}, "Sn 5p": {"electrons_per_atom": 2.4, "centre_eV": -4.17, "lower_mark_eV": -5.7, "upper_mark_eV": -1.4}}, "states_at_the_fermi_level_per_eV_per_atom": 0.56, "mean_states_per_eV_per_atom_in_ranges_from_the_fermi_level": {"−1.5 to 0 eV": 1.26, "−0.3 to 0 eV": 0.88, "0 to 0.3 eV": 0.28, "0 to 1.5 eV": 0.28}, "shares_at_the_fermi_level_percent": {"Pd 4d": 72, "Sn 5p": 7, "Sn 5s": 4, "In 5s": 3, "In 5p": 3, "the rest": 11}, "states_at_the_fermi_level_per_eV_per_atom_of_its_element": {"Pd 4d": 0.54, "In 5s": 0.21, "In 5p": 0.19, "Sn 5s": 0.14, "Sn 5p": 0.24}}, "structure": {"cell": {"a": 3.999, "c": 12.013}, "sites": [["Pd", "1a", 0, 0, 0], ["Pd", "2e", 0, 0.5, 0.5], ["Pd", "2g", 0, 0, 0.3346], ["Pd", "4i", 0, 0.5, 0.168], ["In", "1c", 0.5, 0.5, 0], ["Sn", "2h", 0.5, 0.5, 0.3321]], "relaxed_in": "r²SCAN", "starting_structure": "a calculated one from the Alexandria database"}, "ground_state": {"method": "r²SCAN", "program": "our DFT code", "energy_above_hull_meV_per_atom": 12, "magnetic_order": "none"}, "notes_on_the_results": {"notes": ["Within 1.5 eV of the Fermi level the density of states, per eV and atom and averaged over about 0.1 eV, is highest (2.13) at the lower end of that range. Within 1.5 eV of the Fermi level it is lowest (0.078) at +0.55 eV."]}, "run_times": {"this_property": ["Our DFT code, r²SCAN single point with density of states (12 atoms, 243 k-points, 1,734-point k-mesh for the density of states): 25 s on 16 vCPUs (AMD EPYC)."]}}